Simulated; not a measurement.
{"formula": "C8H18N4O6", "space_group": "P2_1/c", "property": "relaxed structure and formation energy", "method": {"name": "r²SCAN+rVV10", "program": "dft", "known_error": "On molecular and organic crystals with hydrogen in our tests, none with a Hubbard U, it put 14 formation energies 0.1 eV per atom below their measured enthalpies, and made volumes 5% too small, on average. Its competing phases and elements may have used any of our builds. Put on one zero, their energies agreed within 0.13 meV per atom in nine of ten, but about one magnetic run in fifty ended in another state."}, "notes": ["A learned potential took the relaxation's first steps, and DFT finished it. No distortion of lower symmetry was looked for, except any that an order of spins or orbitals brings, so the crystal may be unstable against one.", "The hull is built from a list of measured and predicted phases of these elements, in the same method. Most of those were relaxed by a learned potential and then loosely by DFT, which in a few left the potential's cell as it was.", "The formation energy leaves out zero-point energy, which matters with so much hydrogen, and in our tests those of compounds rich in N–H bonds lay 0.06 to 0.19 eV per atom below their measured enthalpies.", "The cohesive energy is relative to free atoms, and not to free molecules.", "An organic compound can lie far above the hull and still keep, since its bonds change only over high barriers.", "The groups are judged by their atoms' distances, and leave out bonds to metals.", "A label such as C1 counts that element's sites, in the structure's order.", "The formation energy is relative to graphite, H₂ molecules, O₂ molecules and N₂ molecules.", "Our list of phases has no other structure of this formula, so none was compared.", "In a crystal of molecules, the gap in r²SCAN+rVV10 was typically 35 to 45% narrower than by G₀W₀ in our tests."], "values": {"formation_energy_eV_per_atom": -0.52, "energy_above_hull_meV_per_atom": 127, "cohesive_energy_eV_per_atom": 4.41, "band_gap_eV": 3.41, "gap_is_direct": true, "least_direct_gap_eV": 3.41, "density_g_per_cm3": 1.51, "volume_Å3_per_atom": 8.14, "magnetic_order": "none", "covalent_groups_of_non_metals_per_formula_unit": {"C3H8N2O": 2, "C2H2O4": 1}, "dimensions_of_bonding": 0, "is_polar": false, "nearest_neighbours_Å": {"H–N": 1.01, "C–H": 1.09, "H–O": 1.14, "C–O": 1.23}, "neighbours": {"C1 and C4": "3 H at 1.09 to 1.10 Å and 1 N at 1.45 Å", "C2": "2 O at 1.23 and 1.29 Å (127° apart) and 1 C at 1.54 Å", "C3": "1 O at 1.27 Å and 2 N at 1.34 Å", "H1": "1 N at 1.02 Å, facing 1 O at 1.81 Å (N–H···O 176°)", "H2, H3, H4, H5, H6 and H9": "1 C at 1.09 to 1.10 Å", "H7": "1 N at 1.01 Å, facing 1 O at 2.24 Å (N–H···O 158°)", "H8": "2 O at 1.14 and 1.28 Å (168° apart)", "O1": "1 C at 1.23 Å", "O2": "1 H at 1.14 Å and 1 C at 1.29 Å", "O3": "1 C at 1.27 Å and 1 H at 1.28 Å", "N1 and N2": "1 H at 1.01 to 1.02 Å and 2 C at 1.34 to 1.45 Å (C–N–C 121 to 125°)"}, "lowest_mixture_of_other_formulas": [{"formula": "(NH4)2CO3·H2O", "space_group": "Pnma", "share_of_atoms": 0.472, "formation_energy_eV_per_atom": -0.855, "structure_is_from": "OQMD"}, {"formula": "NH3·H2O", "space_group": "Pbca", "share_of_atoms": 0.194, "formation_energy_eV_per_atom": -0.675}, {"formula": "C", "share_of_atoms": 0.181}, {"formula": "NH4CH2O2N", "space_group": "Ibam", "share_of_atoms": 0.153, "formation_energy_eV_per_atom": -0.731, "structure_is_from": "the Materials Project"}], "energy_above_that_mixture_meV_per_atom": 127}, "measured": ["Measured at 100 K: a = 3.818 Å, b = 13.217 Å, c = 12.685 Å and β = 102.84° (Saunders et al., CrystEngComm, 2021; COD 7243375). The relaxed volume is 6.1% smaller. In the measured cell, the relaxed fractional coordinates put every atom but H within 0.13 Å of its measured place, and every H within 0.23 Å. A measured place of H is often rough, above all where it was found with X-rays, which hardly see H and put it too near the atom that it is bonded to.", "Measured: volume 8.67 Å³/atom (100 K, diffraction).", "Measured: volume 9.10 Å³/atom (300 K, diffraction)."], "structure": {"cell": {"a": 3.635, "b": 13.124, "c": 12.589, "beta": 102.65}, "sites": [["C", "4e", 0.0195, 0.2076, 0.3712], ["C", "4e", 0.0526, 0.5393, 0.4602], ["C", "4e", 0.3551, 0.736, 0.8069], ["C", "4e", 0.3473, 0.0697, 0.6669], ["H", "4e", 0.0655, 0.6334, 0.283], ["H", "4e", 0.116, 0.1037, 0.6077], ["H", "4e", 0.1872, 0.7079, 0.0777], ["H", "4e", 0.1801, 0.2216, 0.8853], ["H", "4e", 0.2136, 0.1447, 0.3971], ["H", "4e", 0.237, 0.017, 0.7187], ["H", "4e", 0.3297, 0.6292, 0.6862], ["H", "4e", 0.3596, 0.6695, 0.4527], ["H", "4e", 0.4727, 0.5278, 0.8774], ["O", "4e", 0.0871, 0.0332, 0.1375], ["O", "4e", 0.2893, 0.607, 0.5079], ["O", "4e", 0.4711, 0.7486, 0.4087], ["N", "4e", 0.152, 0.6935, 0.2429], ["N", "4e", 0.4457, 0.6484, 0.7644]], "relaxed_in": "r²SCAN+rVV10", "before_relaxation": {"source": "a measured one from the Crystallography Open Database", "space_group": "P2_1/c", "cell": {"a": 3.818, "b": 13.217, "c": 12.685, "beta": 102.84}, "sites": [["C", "4e", 0.0342, 0.2076, 0.3707], ["C", "4e", 0.0547, 0.5386, 0.4608], ["C", "4e", 0.3291, 0.736, 0.8056], ["C", "4e", 0.3815, 0.0715, 0.6696], ["H", "4e", 0.0599, 0.6338, 0.2834], ["H", "4e", 0.1495, 0.1025, 0.6144], ["H", "4e", 0.1654, 0.7062, 0.0798], ["H", "4e", 0.1858, 0.2221, 0.886], ["H", "4e", 0.2228, 0.1456, 0.3958], ["H", "4e", 0.2968, 0.0159, 0.7198], ["H", "4e", 0.3091, 0.6325, 0.6846], ["H", "4e", 0.345, 0.6705, 0.451], ["H", "4e", 0.4602, 0.5348, 0.8818], ["O", "4e", 0.0671, 0.0302, 0.1368], ["O", "4e", 0.2738, 0.6072, 0.5082], ["O", "4e", 0.4454, 0.7491, 0.4067], ["N", "4e", 0.1276, 0.6944, 0.2432], ["N", "4e", 0.4154, 0.6494, 0.7625]]}}, "notes_on_the_results": {"notes": ["Its volume ends 6% smaller than in the measured structure from which it began. The calculation leaves out thermal and zero-point expansion.", "The strongest bonds, judged by their lengths, form separate C₈H₁₈O₆N₄ groups, and the shortest contact between those is H–O at 2.24 Å. Between atoms other than H it is O–N at 3.00 Å.", "The relaxed crystal is itself among the listed phases, and the Materials Project or the COD lists a sample in its space group.", "No moments survive from a start with parallel spins.", "The band gap is direct, at Γ."]}, "run_times": {"relaxation_and_ground_state": ["The learned potential PET-MAD, first guess at the structure, which DFT may not use (72 atoms): 67 s on 4 vCPUs (AMD EPYC).", "r²SCAN+rVV10 single point (72 atoms, 20 k-points, spin-polarised): 10 s on 16 vCPUs (AMD EPYC).", "r²SCAN+rVV10 relaxation, 3 runs (72 atoms): from 15 s (72 k-points, 2 steps) to 24 s (20 k-points, 15 steps) on 16 vCPUs, summing to 59 s.", "r²SCAN+rVV10 single point with band energies, 2 runs (72 atoms, 16 k-points): 9 s (bands at 5 k-points) and 34 s (bands at 74 k-points) on 16 vCPUs (Intel Xeon).", "Together these used 34 vCPU-minutes."]}}